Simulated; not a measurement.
{"film": "amorphous In–Ga–Zn oxide (In:Ga:Zn = 1:4:1)", "defect": "an oxygen vacancy", "series": "Oxygen vacancies in amorphous In–Ga–Zn oxide (In:Ga:Zn = 1:4:1), from site to site", "method": "Plane-wave PAW DFT in our DFT code, at the one k-point (¼, ¼, ¼) and at the film's own fixed lattice. r²SCAN found the structures, with the middle of a smooth cutoff at 330 eV in the searches and then at 540 eV. HSE06, DD-PBE0 and HISS are single points at those structures, at 510 eV. DD-PBE0 has 1/ε∞ = 0.294 of exact exchange, by the film's calculated ε∞, and HISS is a double range-separated hybrid. An even number of electrons was relaxed without spin, and then tested for a lower magnetic state in r²SCAN, but in the hybrids only at saddles with a narrow gap. \"HSE06, relaxed\" is no single point, but has each structure converged again in HSE06. At each charge DFT relaxed starting structures about the site, and for a full shell that stayed there a learned potential proposed more. The lowest form at the site was taken, which needn't be the lowest in the cell. Where hops were searched, it then settled, step by step, into any lower minimum that it reaches with its electrons kept, either over less than 0.2 eV or, if that minimum is no hop away, by a way no higher than its lowest hop. Values are for the settled form unless they say otherwise. A vacancy lies at that O site of the perfect film which is left over when all O are matched to those by the least movement, so it can move while trapped electrons stay on some of the same metals. An ionised one often settles at another site, and its main level then includes that move. Annealing, which wasn't done, would let an ionised one find lower sites and the glass close up further about it, and so raise its levels. A formation energy has the Fermi level at the conduction edge, counts O from ½O₂ and H from ½H₂ at rest, and has Kumagai and Oba's correction for a charge's images. A level (q/q′) is the Fermi level at which those charges tie. Levels are counted from the same method's conduction edge in the perfect cell, with its atoms at rest, so a negative one is in the gap and a positive one in the band. That edge is at Γ, from a 2×2×2 mesh. Electrons that spread over more than a quarter of the atoms are the band's, and give no value. Atoms' shares and charges, lengths and harmonic wavenumbers are r²SCAN's. A free energy adds the ideal gas and three modes for each atom that comes or goes, and no other change in the film's vibrations or edges. To see whether the glass itself had relaxed, each full shell's form was undone, with any missing O put back in the best of up to 25 holes. A form one hop away wasn't, and may include such a gain. It's the end of one of the lowest few hops, and others may end lower. In, Ga and Zn count as bonded to O within 2.65, 2.35 and 2.5 Å, and to H within 2.45, 2.2 and 2.25. A bond to O is broken or made if it passes that by 0.15 Å on both sides. Coordinates are in Å from the O, the vacant site, the H or the middle of two H.", "film's_making": "The film is modelled by 8 cubic, periodic and stoichiometric cells of 174 atoms, with no surface and no hydrogen of their own. A learned potential cooled each from a melt, at 10 K/ps from 1,900 to 700 K, at no pressure. r²SCAN relaxed the cells to zero pressure, though a cube keeps a shear stress of about 1 GPa, and aged them: it put a vacancy (neutral, and +2) or a proton at each O, or a hydride beside each metal atom, relaxed, undid that and relaxed again, and kept any form that was over 0.04 eV lower with no O–O or metal–metal bond. A wider search can still find lower ones. A sputtered or ALD film isn't made so, and its structure may differ.", "known_errors": "At 34 sites r²SCAN's search was repeated with twice the effort and another seed. Of their 60 forms, 49 kept their energy within 0.05 eV. Seven came out lower, by up to 0.4 eV (about 30% of r²SCAN's gap), and four higher, by up to 0.75. Forms in five compositions were relaxed again in cells eight times as large, in r²SCAN at the lower cutoff and with no new search. Some bare vacancies then gave their electrons to the band, and fell by 0.4 to 1.5 eV (30% of r²SCAN's gap or more), so the small cell can hold forms that a film wouldn't. They were all three neutral ones whose filled level lay within 0.3 eV of the conduction edge, three of 13 from there to 0.7, and seven of nine at +1 within 0.6, but none of 13 deeper forms. With electrons kept at the defect, 39 levels moved by 0.05 eV (root mean square; 4% of that gap), and 81 formation energies by 0.06, but 20 others, in which more than five atoms move over 0.5 Å, by 0.18 (15%). At the same structures, 16 r²SCAN levels differed in VASP by 0.04 eV, and 40 formation energies by 0.07 (root mean squares; 3 and 5% of the gap). From each method's conduction edge, 29 levels lay on average 0.57 eV higher in r²SCAN than in the RPA with G₀W₀'s edge, and 0.40 higher in HSE06 (19 and 14% of G₀W₀'s gap). DD-PBE0's and HISS's differed from the RPA's by 2 and 5% of it (root mean squares), though their gaps are 17% wider. Where the ionised vacancy barely stays at its site, how far it settles depends on the search. ", "lab_check": "We found no measured thermodynamic level or formation energy of this defect in an amorphous film, so those and their trends with composition are unchecked. In crystalline ZnO, each method makes the vacancy deep, with no stable +1 charge, as is observed. Its filled level's depth there was 32% (1.0 eV) less than its absorption peak's energy in HSE06, which misses our bar of 0.8 eV, and 9 to 11% less in DD-PBE0 and HISS. With no bar set, 53 neutral vacancies' filled levels in amorphous InGaZnO₄ were compared with the mean optical depths of states in two sorts of transistor, which were put down to vacancies only by comparison with DFT. On average HSE06's were 17 and 31% too shallow, DD-PBE0's 36 and 13% too deep, and HISS's within 15%. HSE06's gap of amorphous InGaZnO₄ is 21% under measured ones, and DD-PBE0's and HISS's are 8 to 9% over.", "cell": {"atoms": "In12 Ga48 Zn12 O102", "side_Å": 12.86, "film's_density_g/cm³": 5.53}, "site": "cell 5, site 133 (Ga3Zn), an O that was chosen at random, apart from its cell's others", "that_O_in_the_perfect_film": {"its_metals_(and_how_many_O_each_has)": "Ga at 1.85 Å (4 O), Ga at 1.90 Å (5 O), Ga at 2.13 Å (5 O), Zn at 2.20 Å (5 O)", "Bader_charge_e": -1.32, "electron's_potential_energy_over_the_mean_at_O_eV": 0.06, "atoms_within_3.5_Å_xyz": "O 0.00 0.00 0.00; Ga 1.53 0.60 -0.84; Ga -0.02 -0.21 1.89; Ga -1.95 0.84 -0.02; Zn -0.60 -0.90 -1.92; O -2.10 -0.40 1.36; O -1.89 0.47 -1.86; O -1.14 2.54 0.11; O 1.24 -0.25 -2.50; O 0.22 1.59 2.43; O 2.82 -0.71 -0.55; O 1.64 -1.07 2.25; O 1.83 2.38 -0.86; O 0.12 -3.11 1.11"}, "cell's_gap_eV": {"r²SCAN": 1.69, "HSE06": 2.87, "DD-PBE0": 4.02, "HISS": 3.81, "HSE06, relaxed": 2.9}, "calculated_static_permittivity_in_the_correction": 11.9, "charges": [{"charge": "+2", "starting_structures": "28, of which 4 went to another place or bonding", "has_settled_at_another_O_site": {"its_metals_(and_how_many_O_each_has)": "Ga at 1.82 Å (4 O), Ga at 1.90 Å (5 O), Zn at 2.06 Å (5 O)", "Bader_charge_e": -1.32, "electron's_potential_energy_over_the_mean_at_O_eV": 0.85}, "from_the_chosen_site_Å": 2.98, "film's_change": {"furthest_move": "O by 2.94 Å", "move_over_0.5_Å": "1 O and 1 Ga", "bonds_broken": "1 Ga–O and 1 Zn–O", "bonds_made": "2 Ga–O and 1 Zn–O"}, "atoms_within_3.5_Å_xyz": "Ga -2.07 0.98 -0.39; Zn -1.38 -1.76 0.83; O -2.07 0.07 1.20; Ga 2.22 -0.13 -1.42; O -1.54 -1.96 -1.11; O 2.70 0.75 0.10; O -1.70 1.00 -2.18; O 1.05 0.30 -2.74; O -1.44 2.63 0.19; O 0.40 -2.85 0.95; O 2.19 -1.95 -1.35; Ga -0.18 1.66 -3.02", "of_which_the_images'_correction_in_r²SCAN_eV": 0.49, "a_lower_form_one_hop_away": {"hop": "the vacancy moves", "barrier_in_r²SCAN_eV": 1.03}, "formation_energy_at_the_chosen_site,_before_it_settles_eV": {"r²SCAN": 3.72, "HSE06": 3.95, "DD-PBE0": 5.0, "HISS": 5.13, "HSE06, relaxed": 3.99}}, {"charge": "+1", "starting_structures": "2, of which 1 gave electrons to the conduction band", "trapped_electrons": {"of_the_highest_filled_level": "Ga with 3 O has 30% (and gains 0.48 e), Ga with 4 O has 11% (and gains 0.20 e)", "closest_of_those_metals": "Ga–Ga at 3.14 Å, against 3.24 in the perfect film"}, "film's_change": {"furthest_move": "Zn by 0.40 Å"}, "trapped_electrons'_Kohn–Sham_level_eV": {"r²SCAN": -0.96, "HSE06": -1.55, "DD-PBE0": -2.56, "HISS": -2.16, "HSE06, relaxed": -1.55}}, {"charge": "0", "starting_structures": "32, of which 8 gave electrons to the conduction band", "trapped_electrons": {"of_the_highest_filled_level": "Ga with 3 O has 24% (and gains 0.71 e), Ga with 4 O has 16% (and gains 0.48 e)", "closest_of_those_metals": "Ga–Ga at 2.59 Å, against 3.24 in the perfect film"}, "film's_change": {"furthest_move": "Ga by 0.45 Å"}, "atoms_within_3.5_Å_xyz": "Ga 1.23 0.44 -0.53; Ga 0.18 -0.12 1.76; O -2.02 -0.51 1.15; Ga -2.25 0.85 -0.02; Zn -0.82 -0.98 -2.19; O -1.78 0.55 -1.80; O 1.09 -0.32 -2.34; O -1.25 2.43 0.23; O 1.69 2.24 -0.82; O 2.81 -0.71 -0.52; O 0.29 1.63 2.49; O 1.74 -1.12 2.32; O 0.14 -3.13 1.07", "trapped_electrons'_Kohn–Sham_level_eV": {"r²SCAN": -1.02, "HSE06": -1.67, "DD-PBE0": -2.68, "HISS": -2.26, "HSE06, relaxed": -1.74}}], "stable_charge_at_the_conduction_edge,_before_any_hop": {"r²SCAN": "+2", "HSE06": "+2", "DD-PBE0": "0", "HISS": "0", "HSE06, relaxed": "+2"}, "those_methods_agree_on_it": false, "levels_with_every_charge_at_the_chosen_site_eV": {"(+2/0)": {"r²SCAN": 0.11, "HSE06": -0.09, "DD-PBE0": -0.56, "HISS": -0.45, "HSE06, relaxed": -0.11}, "(+2/+1)": {"r²SCAN": 0.73, "HSE06": 0.62, "HISS": 0.26, "HSE06, relaxed": 0.6}, "(+1/0)": {"r²SCAN": -0.52, "HSE06": -0.8, "DD-PBE0": -1.27, "HISS": -1.16, "HSE06, relaxed": -0.83}}, "correlation_energy_U_there,_the_second_electron's_level_less_the_first's_eV": {"r²SCAN": -1.26, "HSE06": -1.41, "DD-PBE0": -1.41, "HISS": -1.42, "HSE06, relaxed": -1.43}, "notes": ["In HISS, the other charge is the stable one after that hop."], "note_on_the_runs": "A run of rough relaxations has up to four, with the time of all and the steps of the longest.", "run_times": ["rough r²SCAN relaxations of a search, in our DFT code, 29 runs (173 to 174 atoms): 72 to 1,713 s each on 4 vCPUs (AMD EPYC, Intel Xeon).", "relaxations with a learned potential, and not DFT, 2 runs (173 atoms): 7 to 9 s each on one shared H100.", "r²SCAN relaxation and single point, in our DFT code, 5 runs (173 to 174 atoms): 364 to 1,065 s each on 8 vCPUs (Intel Xeon).", "single points in HSE06, DD-PBE0, HISS, with the search for lower states, in our DFT code, 5 runs (173 to 174 atoms): 40 to 162 s each on one H100.", "HSE06 relaxation and single point, in our DFT code, 5 runs (173 to 174 atoms): 23 to 60 s each on one H100.", "the molecule O₂ in each method, in our DFT code (2 atoms): 68 s on one H200.", "r²SCAN force constants by finite differences, in our DFT code (174 atoms): 1,084 s on 8 vCPUs (Intel Xeon).", "single points in r²SCAN, HSE06, DD-PBE0, HISS, with the search for lower states, in our DFT code (174 atoms): 129 s on one H100.", "single points in HSE06, with the search for lower states, in our DFT code (174 atoms): 39 s on one H100."]}